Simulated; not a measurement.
{"formula": "CsNaZnBr4", "space_group": "P2_1/m", "property": "band gap", "method": {"name": "HSE06, without phonons or spin–orbit coupling, but for the values that name the coupling", "program": "dft"}, "values": {"band_gap_eV": 4.95, "gap_type": "direct", "valence_top_at": "Γ", "conduction_bottom_at": "Γ", "least_direct_gap_eV": 4.95, "band_gap_with_spin_orbit_eV": 4.86}, "structure": {"cell": {"a": 6.749, "b": 7.41, "c": 9.635, "beta": 109.84}, "sites": [["Cs", "2e", 0.249, 0.25, 0.4362], ["Na", "2e", 0.2875, 0.25, 0.9531], ["Zn", "2e", 0.7039, 0.25, 0.822], ["Br", "2e", 0.8745, 0.25, 0.6396], ["Br", "2e", 0.9473, 0.25, 0.0663], ["Br", "4f", 0.4677, -0.0048, 0.7839]], "relaxed_in": "r²SCAN+rVV10", "starting_structure": "a calculated one from the Alexandria database"}, "ground_state": {"method": "r²SCAN+rVV10", "program": "dft", "energy_above_hull_meV_per_atom": 15, "band_gap_eV": 4.28, "magnetic_order": "none"}, "notes_on_the_results": {"notes": ["The gap with spin–orbit coupling is HSE06's, less the 0.09 eV that the coupling takes from the gap in r²SCAN on this structure."], "on_the_method": {"known_error": "In our tests on ten ionic halides to which it gave 4 to 6 eV, HSE06 was 1.1 to 2.6 eV narrower than the measured band gap."}}, "run_times": {"this_property": ["HSE06 single point with band energies (14 atoms, 12 k-points, bands at 6 k-points): 15 s on 16 vCPUs (Intel Xeon).", "r²SCAN single point (14 atoms, 24 k-points): 10 s on 4 vCPUs (Intel Xeon).", "r²SCAN single point (14 atoms, 90 k-points): 7 s on 16 vCPUs (Intel Xeon).", "r²SCAN single point with band energies (14 atoms, 24 k-points, bands at 73 k-points): 16 s on 16 vCPUs (Intel Xeon).", "r²SCAN single point with band energies (14 atoms, 24 k-points, bands at 5 k-points): 10 s on 4 vCPUs (Intel Xeon).", "r²SCAN+SOC single point with band energies (14 atoms, 24 k-points, with a search for the band edges over many further k-points): 11 s on 16 vCPUs (Intel Xeon).", "Together these used 14 vCPU-minutes.", "Of these, the runs added for a study of the band edges with spin–orbit coupling (methods run: r²SCAN, r²SCAN+SOC) used 10 vCPU-minutes.", "A calculation may also rest on runs that weren't added for it."]}}